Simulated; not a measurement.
{"formula": "Sr3PtGa2", "space_group": "Pnma", "property": "electric field gradients and quadrupole couplings", "method": {"name": "r²SCAN", "program": "dft", "known_error": "These runs use's own PAW data, which differ from the ground state's."}, "notes": ["The gradients are for atoms at rest. Vzz is the tensor's principal value of largest size. A coupling is the size of eQVzz/h, for the isotope's tabulated quadrupole moment Q (Stone, IAEA, INDC(NDS)-0833, 2021). A site's number counts its element's sites in the structure's order.", "Spin–orbit coupling is left out, which can move the gradients at and beside Pt. In our tests it moved some heavy elements' by next to nothing, and Bi's in Bi₂Se₃ by over half.", "We haven't compared a gradient at Pt with measurement, so the known error doesn't cover it."], "structure": {"cell": {"a": 12.669, "b": 4.457, "c": 13.004}, "sites": [["Sr", "4c", 0.0653, 0.25, 0.1203], ["Sr", "4c", 0.2056, 0.25, 0.8001], ["Sr", "4c", 0.3887, 0.25, 0.0525], ["Pt", "4c", 0.1227, 0.25, 0.3644], ["Ga", "4c", 0.2877, 0.25, 0.4848], ["Ga", "4c", 0.4586, 0.25, 0.8097]], "relaxed_in": "r²SCAN", "starting_structure": "a calculated one from the Alexandria database"}, "values": {"sites": {"Sr1": {"Vzz_1e21_V_per_m2": -3.87, "asymmetry": 0.59, "isotope": "87Sr", "quadrupole_coupling_size_MHz": 28.6, "highest_NQR_line_MHz": 4.63}, "Sr2": {"Vzz_1e21_V_per_m2": -4.06, "asymmetry": 0.18, "isotope": "87Sr", "quadrupole_coupling_size_MHz": 29.9, "highest_NQR_line_MHz": 4.97}, "Sr3": {"Vzz_1e21_V_per_m2": 6.67, "asymmetry": 0.78, "isotope": "87Sr", "quadrupole_coupling_size_MHz": 49.2, "highest_NQR_line_MHz": 7.78}, "Pt": {"Vzz_1e21_V_per_m2": 22.5, "asymmetry": 0.19, "Vzz_axis": "at 88° to its shortest bond (to Ga)"}, "Ga1": {"Vzz_1e21_V_per_m2": -4.45, "asymmetry": 0.75, "isotope": "69Ga", "quadrupole_coupling_size_MHz": 18.4, "highest_NQR_line_MHz": 10.0}, "Ga2": {"Vzz_1e21_V_per_m2": 8.53, "asymmetry": 0.68, "isotope": "69Ga", "quadrupole_coupling_size_MHz": 35.3, "highest_NQR_line_MHz": 18.9}}}, "ground_state": {"method": "r²SCAN", "program": "dft", "energy_above_hull_meV_per_atom": 48, "magnetic_order": "none"}, "notes_on_the_results": {"notes": ["By Löwdin's projections in the DFT code, Pt's d orbitals hold 9.05 electrons, and dxy + dx²−y² − (dxz + dyz)/2 − dz² is −0.12, with z along the axis of Vzz. These counts move charge from anions to cations, so they compare only between sites with like neighbours, and to about 0.03 electron. A positive imbalance makes Vzz more positive, but uneven p orbitals, which aren't counted, often outweigh it.", "The gradient at Pt is what is left of large parts that cancel.", "At Sr1, Sr2, Sr3, Ga1 and Ga2, a coarser mesh of k-points may change the gradient by up to a quarter, or by 0.04 × 10²¹ V/m² where it is small."]}, "run_times": {"this_property": ["r²SCAN single point with electric field gradients (24 atoms, 264 k-points): 39 s on 16 vCPUs (Intel Xeon).", "r²SCAN single point with electric field gradients on a coarser k-mesh as a check (24 atoms, 126 k-points): 74 s on 4 vCPUs (Intel Xeon).", "r²SCAN single point (24 atoms, 126 k-points): 84 s on 16 vCPUs (Intel Xeon).", "Together these used 38 vCPU-minutes."]}}